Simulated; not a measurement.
{"what": "Modifying a surface, as before an etch: added H, on bare Si(100), with buckled dimers (p(2×2))", "coverage": "16 H atoms in the cell, which is 13.5 per nm², or 2 for each (1×1) cell of the unreconstructed face", "series": "The coverage changes, through 2, 4, 6, 8, 10, 12 and 16 in the cell.", "method": "Plane-wave PAW DFT in our DFT code, with a smooth cutoff centred on 570 eV, a Γ-centred 3×3 mesh, a dipole correction, and Gaussian smearing of 0.02 eV, extrapolated to zero. Slabs and gases were relaxed in r²SCAN+rVV10. RPBE, rev-vdW-DF2 and HSE06 are single points on the r²SCAN+rVV10 structures and lattice, and of those only rev-vdW-DF2 has dispersion. The cell keeps the untreated lattice, so a modified layer can be strained. Energies have no zero-point, thermal or spin–orbit terms, and none is a barrier. Each slab's energy had a search for lower electronic states, spin-polarised ones included (a lighter one in HSE06). Each gas is the lowest of a few shapes, in each functional's own lowest spin, which needn't be the measured ground state.", "starting_surface": "H₁₆Si₅₆, over 118.2 Å². The slab was cut from the bulk crystal, with 7 atomic layers and an H-capped back. The lowest 2 layers and their H are held. The p(2×2) buckling stands in for the real face's closely related c(4×2).", "search": "Basin hopping with short anneals, on the learned potentials PET-MAD-XS and PET-MAD-S (1.6), which have no spin, tried 18,906 structures, with the added atoms on the surface, in its bonds and beneath it. From the lowest, 400 more were tried on another learned potential. The lowest structures on like materials and with other added elements were also tried here, first on a learned potential. The surface's own atoms could move, but none was added or lost. A structure didn't count if a molecule had come off (but for a hydride that hydrogen bonds hold), if two like added atoms had bonded, if one lay among the held atoms, or if it stood over 6 Å above the starting top. DFT calculated 20 of them and relaxed 14, with PET-MAD-S choosing the optimiser's steps. The lowest in this cell needn't be the real surface's form, nor one that it can reach.", "known_errors": "This kind's check against measurements passed for structures, and missed for energies and levels. In r²SCAN+rVV10, 25 bond lengths of adatoms on metals, Si and Ge were off by a mean 1.3% (0.03 Å), and the commonest site was right in all 30 layers, though for I on Ni(100) the lowest structure was a rebuilt one, and not the measured overlayer. It overbound H, O, Cl and I on metals by a mean 12% of the bond to the free atom (0.41 eV in 14 cases, against a mark of 8%), and by 28% in the four with a halogen. On those 14, rev-vdW-DF2 erred by 12% and RPBE by 5%. They take the lowest calculated coverage, which can be below the measured one. In r²SCAN+rVV10, eight changes of a work function, ionisation energy or electron affinity were off by a mean 38% (0.51 eV, against a mark of 25%), and 11 of 12 measured signs were right. The largest error was 87% (2.6 eV), for O on diamond, where the search found a rebuilt layer that the real surface needn't have. No binding energy was checked on a semiconductor. Against nine measured enthalpies of reactions among main-group gases, the bare electronic energies were off by a mean 2% (0.16 eV) in r²SCAN+rVV10, 8% in RPBE, 5% in rev-vdW-DF2 and 2% in HSE06. Against four of tungsten's fluorides, which also lack spin–orbit coupling, r²SCAN+rVV10 overbound by a mean 7% (0.9 eV). Removal energies haven't been checked against measurements, and aren't etch rates. They can jump by several eV between coverages, with how well the hole heals. Of about 1,600 whose remaining atoms another calculation also reached, a fifth were over 10% lower with the rest in its lowest known form. RPBE's removal energies can be far below the others'. In one test each on Si, TiN and HfO₂, relaxing the slabs in RPBE at its own volume raised them by 1, 5 and 19% (up to 0.65 eV), which closed under a fifth of that difference. A second search, twice as hard and from another seed, ended over 0.05 eV a cell above or below the first in 3 of 78 plain overlayers, and in 33 of 76 rebuilt layers. Those 33 differed by a median 3% of the mean reaction energy (0.04 eV), and four by over 10%. On the same structures and one k-point, VASP differed from our DFT code by a mean 0.7% in both 173 reaction energies (0.01 eV) and 100 removal energies (0.03 eV). Lower structures can still have been missed. A rebuilt layer's shift of levels depends on the structure that its search ended in, which all the methods share. In 76 such layers a second search moved it by a mean 22% (0.24 eV) in r²SCAN+rVV10, and by up to 2 eV, with a change of sign. It moved 78 plain overlayers' shifts by a mean 4%, and seven of those by 0.05 to 0.5 eV.", "lowest_structure_in_r²SCAN+rVV10": "Back bonds broken in the cell: 5. Added atoms that lie beneath a neighbour: 0. Atoms other than H, N, O, S and halogens that lie over 1.2 Å from the starting places that they best match: 4 Si (up to 4.3 Å; 1 lifted by over 1.5 Å, and at most 2.8). New bonds among the surface's own atoms: 1 Si–Si.", "reaction_energies_eV (negative is downhill)": [{"reaction": "1/2 H₂(g) → H(surface)", "mean_from_the_starting_surface": {"r²SCAN+rVV10": -0.56, "RPBE": -0.4, "rev-vdW-DF2": -0.48, "HSE06": -0.55}, "methods_on_its_sign": "they agree", "mean_from_12_to_16_in_the_cell": {"r²SCAN+rVV10": 0.04, "RPBE": 0.12, "rev-vdW-DF2": 0.07, "HSE06": 0.05}}, {"reaction": "H(g) → H(surface)", "mean_from_the_starting_surface": {"r²SCAN+rVV10": -2.89, "RPBE": -2.69, "rev-vdW-DF2": -2.91, "HSE06": -2.82}, "methods_on_its_sign": "they agree"}], "taking_off_an_atom": {"about": "The energy to take one atom of the surface into the gas, alone or with ligands from within 5 Å. PET-MAD-S ranked up to 12 unlike atoms that have enough within that reach, mostly with only their own and the nearest others, and DFT relaxed what the easiest of those left behind. That had no further search, so each value is an upper bound on its reaction's energy in this cell. A lone atom was taken from a modified site. Bonds and moves are net changes, since a like atom can drop into the hole. Only these products were tried.", "from_this_surface": [{"leaves_as": "SiH₃(g)", "its_unpaired_electrons_in_r²SCAN+rVV10": 1, "energy_eV": {"r²SCAN+rVV10": 3.06, "RPBE": 2.61, "rev-vdW-DF2": 3.07, "HSE06": 3.01}, "methods_on_the_sign": "they agree", "bonds_cut": {"Si–Si": 1}, "its_ligands": "It had 3 of its 3 ligands already.", "atoms_tried": 12, "largest_move_of_the_rest_Å": 1.46}, {"leaves_as": "SiH₂(g)", "its_unpaired_electrons_in_r²SCAN+rVV10": 0, "energy_eV": {"r²SCAN+rVV10": 2.87, "RPBE": 2.33, "rev-vdW-DF2": 2.62, "HSE06": 2.61}, "methods_on_the_sign": "they agree", "bonds_cut": {"Si–Si": 1, "Si–H": 1}, "net_bonds_gained_by_the_rest": {"Si–H": 1}, "its_ligands": "It had 2 of its 2 ligands already.", "atoms_tried": 12, "largest_move_of_the_rest_Å": 1.9}, {"leaves_as": "SiH₄(g)", "its_unpaired_electrons_in_r²SCAN+rVV10": 0, "energy_eV": {"r²SCAN+rVV10": 0.21, "RPBE": -0.32, "rev-vdW-DF2": 0.19, "HSE06": -0.05}, "methods_on_the_sign": "they disagree, though the two with dispersion agree", "bonds_cut": {"Si–Si": 1, "Si–H": 1}, "net_bonds_gained_by_the_rest": {"Si–Si": 1}, "its_ligands": "It had 3 of its 4 ligands, and took 1 from other atoms.", "atoms_tried": 12, "largest_move_of_the_rest_Å": 2.29}], "from_the_starting_surface": [{"leaves_as": "Si(g)", "its_unpaired_electrons_in_r²SCAN+rVV10": 2, "energy_eV": {"r²SCAN+rVV10": 6.2, "RPBE": 5.56, "rev-vdW-DF2": 5.83, "HSE06": 6.2}, "methods_on_the_sign": "they agree", "bonds_cut": {"Si–Si": 3}, "atoms_tried": 4, "largest_move_of_the_rest_Å": 0.83}]}, "the_modified_layer": {"about": "All in r²SCAN+rVV10, as means over each group. For the surface's own atoms, two numbers are the values before and after the modification. Bonds are judged by distance. A back bond joins two of the starting surface's atoms, other than H and terminal groups, and counts as broken once it's 25% longer or another atom has gone into it. ICOHP (more negative for a stronger covalent bond, and not a bond energy) and the bond order ICOBI come from our DFT code's own, still provisional projection, and compare only between bonds of the same elements. Bader's charges are left out where their basins are in doubt. Löwdin's depend on the projection, and show only trends.", "added_atoms": [{"atoms": "16 H, bonded to 1 Si", "height_over_those_Å": 0.83, "Bader_charge_e": -0.67, "Löwdin_charge_e": -0.06, "H–Si": {"length_Å": 1.488, "ICOHP_eV": -6.08, "ICOBI": 0.94}}], "lowest_and_highest_added_atom_over_the_starting_top_Å": [-0.56, 2.96], "mean_distance_to_the_nearest_like_added_atom_Å": {"H": 2.31}, "the_surface's_atoms": [{"atoms": "5 Si, bonded to 1 H of the added atoms", "rise_Å": -0.02, "Bader_charge_e": [0.07, 0.68], "change_of_Löwdin_charge_e": 0.11, "back_bonds_an_atom": {"before": 3.4, "kept": 2.6, "broken": 0.8, "new": {"Si": 0.4}}, "kept_back_bonds": {"to": "Si", "length_Å": [2.373, 2.349], "ICOHP_eV": [-5.31, -5.54], "ICOBI": [0.918, 0.945]}}, {"atoms": "4 Si, bonded to 2 H of the added atoms", "rise_Å": 0.2, "Bader_charge_e": [-0.01, 1.34], "change_of_Löwdin_charge_e": 0.21, "back_bonds_an_atom": {"before": 3.0, "kept": 2.0, "broken": 1.0}, "kept_back_bonds": {"to": "Si", "length_Å": [2.359, 2.335], "ICOHP_eV": [-5.46, -5.6], "ICOBI": [0.93, 0.956]}}, {"atoms": "1 lifted Si, bonded to 3 H of the added atoms", "rise_Å": 2.79, "Bader_charge_e": [-0.35, 2.1], "change_of_Löwdin_charge_e": 0.16, "back_bonds_an_atom": {"before": 3.0, "kept": 1.0, "broken": 2.0}, "kept_back_bonds": {"to": "Si", "length_Å": [2.338, 2.352], "ICOHP_eV": [-5.84, -5.49], "ICOBI": [1.142, 0.964]}}], "broken_back_bonds_in_the_cell": 5}, "levels_eV": {"about": "The edges are the highest filled and lowest empty levels on the mesh, from the vacuum over the top face. The whole slab's are often states of its untreated back. They are a thin slab's, which may be surface states, and aren't the bulk's ionisation energy or electron affinity.", "edges": {"r²SCAN+rVV10": {"before": {"whole_slab": [-5.34, -4.99]}, "after": {"whole_slab": [-5.29, -3.69]}}, "HSE06": {"before": {"whole_slab": [-5.5, -4.79]}, "after": {"whole_slab": [-5.55, -3.5]}}}, "rise_of_the_vacuum_level_over_the_held_atoms'_potential": {"r²SCAN+rVV10": -0.36, "RPBE": -0.28, "rev-vdW-DF2": -0.28, "HSE06": -0.33}}, "other_structures": {"others_that_r²SCAN+rVV10_relaxed_to_within_0.01_to_0.2_eV_a_cell": 1}, "structure": {"about": "Relaxed in r²SCAN+rVV10, in Cartesian Å, and without its 48 deepest atoms.", "cell": [[10.872, 0.0, 0.0], [0.0, 10.872, 0.0], [0.0, 0.0, 29.0]], "added": ["H 0.59 2.27 14.18", "H 9.17 2.76 13.61", "H 10.84 4.51 13.54", "H 2.57 5.58 12.35", "H 0.10 7.97 12.33", "H 7.58 0.53 12.21", "H 5.93 7.60 12.18", "H 6.08 2.21 12.17", "H 7.59 6.07 12.14", "H 4.40 3.86 11.69", "H 9.25 9.77 11.67", "H 4.32 9.30 11.66", "H 9.18 4.35 11.63", "H 1.31 1.44 11.23", "H 2.13 10.17 10.67", "H 3.37 0.61 10.66"], "others": ["Si 10.59 3.07 13.28", "Si 8.27 10.74 11.08", "Si 5.37 2.91 11.07", "Si 0.25 2.48 11.07", "Si 5.26 8.30 11.06", "Si 8.25 5.35 11.02", "Si 2.20 5.92 10.94", "Si 0.47 7.60 10.94", "Si 9.51 1.36 9.77", "Si 6.79 9.51 9.74", "Si 1.32 4.11 9.73", "Si 4.00 6.84 9.72", "Si 4.16 1.44 9.72", "Si 1.32 9.39 9.71", "Si 6.79 4.12 9.70", "Si 9.55 6.75 9.69", "Si 10.85 10.84 8.40", "Si 2.72 2.76 8.39", "Si 8.17 8.15 8.39", "Si 8.15 2.72 8.38", "Si 5.40 5.47 8.38", "Si 5.46 0.02 8.38", "Si 10.84 5.38 8.29", "Si 2.74 8.19 8.29"]}, "run_times": ["r²SCAN+rVV10 relaxation of the starting surface in our DFT code, with other functionals' single points (72 atoms): 426 s on 16 vCPUs (AMD EPYC).", "r²SCAN+rVV10 relaxations of a gas in our DFT code, with other functionals' single points, 6 runs (1 to 5 atoms): 29 to 470 s each on 8 vCPUs (AMD EPYC).", "r²SCAN+rVV10 relaxations with the treatment undone, in our DFT code (72 atoms): 265 s on 16 vCPUs (AMD EPYC).", "r²SCAN+rVV10 relaxations of the surfaces that products leave behind, in our DFT code, with other functionals' single points, 2 runs (71 to 84 atoms): 1,084 to 1,137 s each on 16 vCPUs (AMD EPYC).", "HSE06 single points in our DFT code, from r²SCAN+rVV10's states, 2 runs (71 to 88 atoms): 52 to 63 s each on one H200.", "basin hopping on the learned potentials PET-MAD-XS and PET-MAD-S (1.6), 2 runs (88 atoms): 2,160 to 4,711 s each on 16 vCPUs (AMD EPYC).", "random changes to structures, with no calculation, 2 runs: 6 to 7 s each on 4 vCPUs (AMD EPYC).", "relaxations with a learned potential, and not DFT, 4 runs (88 atoms): 1 to 25 s each on one shared H100.", "r²SCAN+rVV10 relaxations of a coverage's candidates in our DFT code, with other functionals' single points (88 atoms): 3,519 s on 16 vCPUs (Intel Xeon).", "a look for atoms to remove, on the learned potential PET-MAD-S (1.6): 54 s on 16 vCPUs (Intel Xeon)."]}